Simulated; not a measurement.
{"formula": "AuGeSb2", "space_group": "I-42d", "property": "electric field gradients and quadrupole couplings", "method": {"name": "r²SCAN+rVV10", "program": "dft", "known_error": "These runs use's own PAW data, which differ from the ground state's."}, "notes": ["The gradients are for atoms at rest. Vzz is the tensor's principal value of largest size. A coupling is the size of eQVzz/h, for the isotope's tabulated quadrupole moment Q (Stone, IAEA, INDC(NDS)-0833, 2021).", "Spin–orbit coupling is left out, which can move the gradients at and beside Au and Sb. In our tests it moved some heavy elements' by next to nothing, and Bi's in Bi₂Se₃ by over half."], "caution": "Some of these results are doubtful; see the notes after them.", "structure": {"cell": {"a": 6.211, "c": 11.985}, "sites": [["Au", "4a", 0, 0, 0], ["Ge", "4b", 0, 0, 0.5], ["Sb", "8d", 0.2481, 0.25, 0.125]], "relaxed_in": "r²SCAN+rVV10", "starting_structure": "a calculated one from the Alexandria database"}, "values": {"sites": {"Au": {"Vzz_1e21_V_per_m2": 8.22, "asymmetry": 0.0, "Vzz_axis": "along c", "isotope": "197Au", "quadrupole_coupling_size_MHz": 109, "highest_NQR_line_MHz": 54.4}, "Ge": {"Vzz_1e21_V_per_m2": 0.23, "asymmetry": 0.0, "isotope": "73Ge", "quadrupole_coupling_size_MHz": 1.09, "highest_NQR_line_MHz": 0.181}, "Sb": {"Vzz_1e21_V_per_m2": -13.3, "asymmetry": 0.98, "isotope": "121Sb", "quadrupole_coupling_size_MHz": 174, "highest_NQR_line_MHz": 46.2}}}, "ground_state": {"method": "r²SCAN+rVV10", "program": "dft", "energy_above_hull_meV_per_atom": 130, "magnetic_order": "none"}, "notes_on_the_results": {"notes": ["By Löwdin's projections in the DFT code, Au's d orbitals hold 9.65 electrons, and dxy + dx²−y² − (dxz + dyz)/2 − dz² is −0.02, with z along the axis of Vzz. These counts move charge from anions to cations, so they compare only between sites with like neighbours, and to about 0.03 electron. A positive imbalance makes Vzz more positive, but uneven p orbitals, which aren't counted, often outweigh it.", "The gradient at Au is less sure than the known error says. Those of linear gold(I) were 11 to 38% too small, and those of square-planar gold(III) up to 1.9 mm/s off, most of all where the measured one is near zero.", "At Ge and Sb, a coarser mesh of k-points may change the gradient by up to a quarter, or by 0.04 × 10²¹ V/m² where it is small.", "Where the asymmetry is near 1, Vzz's sign and axis say little."]}, "run_times": {"this_property": ["r²SCAN+rVV10 single point with electric field gradients (8 atoms, 2,025 k-points): 3.3 min on 4 vCPUs (Intel Xeon).", "r²SCAN+rVV10 single point with electric field gradients on a coarser k-mesh as a check (8 atoms, 800 k-points): 72 s on 4 vCPUs (Intel Xeon).", "r²SCAN+rVV10 single point (8 atoms, 432 k-points): 50 s on 4 vCPUs (Intel Xeon).", "Together these used 21 vCPU-minutes."]}}